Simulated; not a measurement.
{"step": "CH3CH2OH* → CH3CH2O* + H*", "covered_by": "hfac*, 2 in the cell, or 1.3 a nm²", "abbreviations": {"hfac": "hexafluoroacetylacetonate, C5HO2F6"}, "face": "Ru(0001)", "about": "Part of a network of reactions for the thermal atomic layer deposition of Ru on itself. The slab was cut from the crystal at rev-vdW-DF2's lattice (a = 2.711, c = 4.276 Å), and is 6.4 Å thick, with its lowest 50% of atoms held. In rev-vdW-DF2's tests of this slab with Cl, CO and an adatom, a finer k-mesh than the energies' moved an energy of adsorption by up to 0.01 eV (0.5%), a wider cell (where the site was the same) by 0.01 eV (0.6%), and more held layers by 0.07 eV (3.3%), where the percentages are of those energies' mean size.", "method": "Plane-wave PAW DFT in our DFT code. rev-vdW-DF2 made the structures and vibrations, from starts that learned potentials proposed, and r²SCAN+rVV10, optB88-vdW and RPBE are single points on those structures. optB88-vdW is close kin to rev-vdW-DF2, so their agreement shows little. RPBE has no dispersion, so it binds large fragments too weakly, to the slab and to each other. A star marks what is adsorbed. Energies are electronic, with no zero-point energy unless they say so. PET-MAD ran with D3 dispersion. The slab is Ru100, with its lowest 50 atoms held, in a cell of 1.59 nm² by 25 Å, with a dipole correction. Its k-mesh is 2×2 shifted for structures and 3×3 shifted for energies, which are extrapolated from a Gaussian smearing of 0.2 eV. Each energy had a search for lower electronic states. rev-vdW-DF2's also tested for a magnet, and the other methods have spin only where it found one. In a bond or a structure the slab's atoms are marked (s) and the layer's (l), and z is from the slab's highest atom under the layer alone. Atoms count as bonded within 1.22 times the sum of their covalent radii plus 0.1 Å, and hollows of different stacking aren't told apart. Wavenumbers are with the slab held still, so by the reduced mass the stretch of a bond to one of its atoms is too low, by up to about half where that atom is much the lighter. The layer is held still too, so the stretch of a heavy atom's bond to one of its light atoms can be several times too low. The layer's copies are spectators, and whatever the equation names is added to them. Every structure has that same count, which stay whole on the slab but are arranged anew, and its energy is taken against the layer alone, as its own search arranged it, which needn't be the lowest way. What is added can squeeze the spectators into the rest of a small cell, which can cost more than on a wide face at this coverage. Only a metal atom that is added, bare or in a complex, may bond to spectators, and not if one of its ligands is their like. Any other bond to one counts as another species, and so as another step. Whether such a layer would form, or last at a process's temperature, isn't tested here. Each reactant and product is at its lowest found, in a cell of its own with the whole layer.", "the_layer_alone_in_rev-vdW-DF2": {"copies_by_their_bonds": {"C to 1 Ru (×2); C to 2 Ru; O to 2 Ru (×2)": 2}}, "search": "The learned potential PET-MAD began 18 scans and 40 guesses with the bonds half made, tried tops in 64 further arrangements of the spectators, and refined the lowest. DFT tried 3 of its lowest paths, and a lower one may exist. Moves between sites, of the spectators too, are taken to be faster than the step.", "known_errors": ["Against 15 barriers of small molecules on Ru, Rh, Ir and NiAl, derived from measurements (three are those of functionals that match molecular beams, one of them RPBE), the mean absolute error was 0.41 eV (46% of the mean size) in rev-vdW-DF2, 0.50 (55%) in r²SCAN+rVV10, 0.35 (39%) in optB88-vdW and 0.16 (18%) in RPBE. On average rev-vdW-DF2 put the 7 from the gas 0.56 eV (77%) too low, the 5 splittings on the surface 0.29 eV (31%) too low and the 3 recombinations 0.28 eV (22%) too high. In rev-vdW-DF2, 29 differences between them of over 0.2 eV (0.87 on average) were 58% off, and 86% had the right sign. So rev-vdW-DF2 missed our pass mark (0.2 eV and 25%, with differences under 50% off and 85% right in sign). RPBE met it. Trends between faces are barely tested. No measured case had a halogen, a precursor or a large ligand, or was on Mo or a silicide.", "That check is of clean faces. Among spectators only two values were checked, water's binding among O on Ru and CO's barrier to burning among O on Rh (with 0.44 of a layer, against the measured 0.5), and the mean absolute error was 0.18 eV (20% of the mean size) in rev-vdW-DF2, 0.33 (37%) in r²SCAN+rVV10, 0.18 (21%) in optB88-vdW and 0.27 (30%) in RPBE. These are too few for a pass.", "A lower arrangement may exist. A fragment that is no step's reactant has seldom had such a start.", "Of 161 random states and tops on covered faces, a search twice as long from another seed found one lower by over 0.1 eV for 29 (18%), by 1.12 eV at most, and only a higher one for 25. It found one for 1 of the 2 that had none.", "In 14 random cases with no spin in the narrower cells, VASP's r²SCAN+rVV10 gave the saddles' heights over their two ends within 0.008 eV of this program's on average (1.0% of their mean size), and 0.04 eV at worst."], "outcome": "The top is a saddle that was converged on DFT's forces, with a negative curvature along its mode. DFT relaxations from its two sides gave the structures before and after it. Those could stop at 0.05 eV/Å, so either may be a shelf and no true minimum.", "top_above_the_reactants_eV": {"covered": {"rev-vdW-DF2": 1.2, "r²SCAN+rVV10": 1.24, "optB88-vdW": 1.29, "RPBE": 1.28, "range": "0.09 eV, 7% of their mean size (0.09 eV without RPBE)"}, "clean": {"rev-vdW-DF2": 0.72, "r²SCAN+rVV10": 0.77, "optB88-vdW": 0.77, "RPBE": 0.85}}, "top_above_the_free_molecule_eV": {"covered": {"rev-vdW-DF2": -0.14, "r²SCAN+rVV10": -0.26, "optB88-vdW": -0.17, "RPBE": 0.95, "range": "1.21 eV, 318% of their mean size (0.12 eV without RPBE)", "signs": "differ, but only by RPBE's"}, "clean": {"rev-vdW-DF2": -0.12, "r²SCAN+rVV10": -0.25, "optB88-vdW": -0.11, "RPBE": 0.83}}, "top_above_the_products_eV": {"covered": {"rev-vdW-DF2": 1.66, "r²SCAN+rVV10": 1.75, "optB88-vdW": 1.66, "RPBE": 1.68, "range": "0.09 eV, 5% of their mean size (0.09 eV without RPBE)"}, "clean": {"rev-vdW-DF2": 1.47, "r²SCAN+rVV10": 1.6, "optB88-vdW": 1.47, "RPBE": 1.39}}, "reaction_energy_eV": {"covered": {"rev-vdW-DF2": -0.46, "r²SCAN+rVV10": -0.51, "optB88-vdW": -0.37, "RPBE": -0.4, "range": "0.14 eV, 32% of their mean size (0.14 eV without RPBE)", "signs": "agree"}, "clean": {"rev-vdW-DF2": -0.75, "r²SCAN+rVV10": -0.83, "optB88-vdW": -0.7, "RPBE": -0.54}}, "rise_of_the_top_from_the_clean_face_eV": {"rev-vdW-DF2": -0.02, "r²SCAN+rVV10": -0.01, "optB88-vdW": -0.06, "RPBE": 0.12, "range": "0.18 eV, of values near zero (0.05 eV without RPBE)", "signs": "differ, but only by RPBE's"}, "rates": {"about": "By transition-state theory, at kT/h over the highest in free energy of the top and the two sides, with no tunnelling, diffusion or count of equivalent paths. Where two fragments meet, a constant is per site, and is to be multiplied by both coverages. The adsorbate's atoms vibrate harmonically on a rigid slab, with imaginary modes and those under 50 cm⁻¹ raised to that, which understates the entropy of what is loosely bound. They leave out the layer's own vibrations and the entropy of its arrangements.", "°C": [200, 300, 400], "forward": {"rev-vdW-DF2_zero_point_change_to_the_top_eV": -0.29, "rev-vdW-DF2_prefactor_over_the_top_at_300_°C_per_s": "7.2e+12", "log10_rate_constant_per_s": {"rev-vdW-DF2": [3.0, 4.8, 6.1], "r²SCAN+rVV10": [2.6, 4.5, 5.8], "optB88-vdW": [2.1, 4.0, 5.4], "RPBE": [2.2, 4.1, 5.5], "range": [0.9, 0.8, 0.7], "range_without_RPBE": [0.9, 0.8, 0.7]}}, "backward": {"rev-vdW-DF2_zero_point_change_to_the_top_eV": -0.14, "rev-vdW-DF2_prefactor_over_the_top_at_300_°C_per_s": "1.1e+13", "log10_rate_constant_per_s": {"rev-vdW-DF2": [-3.2, -0.3, 1.7], "r²SCAN+rVV10": [-4.1, -1.1, 1.1], "optB88-vdW": [-3.2, -0.3, 1.7], "RPBE": [-3.4, -0.5, 1.6], "range": [0.9, 0.8, 0.6], "range_without_RPBE": [0.9, 0.8, 0.6]}}, "from_the_gas": {"about": "Of an ideal gas that is trapped at every collision, and then either leaves or takes this step, on 15 sites a nm². It assumes a free way to where the path begins, which may be a ready hole in the layer, so the real chance may be orders of magnitude lower.", "collisions_per_site_and_s_at_10_Pa": [12000.0, 11000.0, 10000.0], "log10_chance_per_collision_if_the_way_in_is_free": {"rev-vdW-DF2": [-0.5, -0.9, -1.2], "r²SCAN+rVV10": [-0.1, -0.2, -0.5], "optB88-vdW": [-0.3, -0.7, -1.0], "RPBE": [-12.0, -10.5, -9.4], "range": [11.9, 10.3, 8.9], "range_without_RPBE": [0.4, 0.7, 0.7]}}}, "in_rev-vdW-DF2": {"apart": {"CH3CH2OH*": "O to 1 Ru", "CH3CH2O*": "O to 3 Ru", "H*": "H to 3 Ru"}, "along_the_path": {"before": {"eV_against_the_top_on_the_structures_mesh": -0.77, "parting_O8–H9_Å": 0.98, "bonded": "O to 1 Ru"}, "top": {"eV_against_the_top_on_the_structures_mesh": 0.0, "parting_O8–H9_Å": 1.43, "bonded": "O to 1 Ru; H to 1 Ru"}, "after": {"eV_against_the_top_on_the_structures_mesh": -1.37, "parting_O8–H9_Å": 3.16, "bonded": "O to 3 Ru; H to 3 Ru"}}, "at_the_top": {"bonds_to_the_slab_Å": {"O8–Ru(s)": [2.11], "H9–Ru(s)": [1.93]}, "own_bonds_Å": {"C1–H2": 1.12, "C1–H3": 1.1, "C1–H4": 1.1, "C1–C5": 1.51, "C5–H6": 1.11, "C5–H7": 1.14, "C5–O8": 1.42}, "bader_charge_e": -0.29, "bader_charges_e": {"C1": 0.03, "H2": -0.04, "H3": 0.04, "H4": 0.03, "C5": 0.51, "H6": 0.04, "H7": -0.04, "O8": -0.95, "H9": 0.11}, "work_function_eV": {"the_layer_alone": 5.59, "with_it": 5.31}, "wavenumbers_cm-1": "1173i 58 66 137 148 194 279 370 424 590 744 839 866 1009 1051 1080 1197 1300 1336 1360 1398 1412 2486 2731 2916 2973 3029", "to_the_nearest_spectators_Å": ["H6–F(l) 3.11", "H7–O(l) 3.12"], "structure_Å": "C1 0.00 0.00 3.05; H2 0.60 -0.26 2.15; H3 -0.22 -0.94 3.58; H4 0.64 0.64 3.68; C5 -1.28 0.71 2.67; H6 -1.90 0.93 3.57; H7 -1.92 0.03 2.04; O8 -1.02 1.94 2.00; H9 -2.14 2.42 1.24; Ru(s) -0.66 1.85 -0.08; Ru(s) -3.40 1.87 -0.10; F(l) -4.78 2.04 3.19; O(l) -1.94 -3.07 1.68"}}, "notes": ["Some of the clean face's values are from a cell of another width."], "doubts": ["The barrier to getting through the layer from the gas has no estimate here, and may be what limits this step."], "run_times": ["a search for a fragment's layers with the learned potential PET-MAD (212 atoms): 6,185 s on 16 vCPUs (AMD EPYC).", "anneals by molecular dynamics, and relaxations with a learned potential, and not DFT (128 atoms): 89 s on one shared H100.", "relaxations with a learned potential, and not DFT (128 atoms): 2 s on one shared H100.", "rev-vdW-DF2 relaxation of a slab in our DFT code, 4 runs (128 atoms): 179 to 399 s each on 16 vCPUs (AMD EPYC, Intel Xeon).", "a run of our DFT code that needed more memory, 2 runs (128 to 137 atoms): 363 to 2,189 s each on 16 vCPUs (AMD EPYC, Intel Xeon).", "rev-vdW-DF2 single point on a slab in our DFT code, with a search for lower electronic states, 2 runs (128 to 137 atoms): 430 to 447 s each on 32 vCPUs (AMD EPYC).", "a search for a fragment's poses with the learned potential PET-MAD (109 atoms): 677 s on 16 vCPUs (AMD EPYC).", "a search for a step's saddles with the learned potential PET-MAD, 2 runs (109 to 137 atoms): 717 to 2,690 s each on 16 vCPUs (AMD EPYC, Intel Xeon).", "a search for a fragment's poses among spectators with the learned potential PET-MAD (137 atoms): 538 s on 16 vCPUs (AMD EPYC).", "rev-vdW-DF2 search for a saddle and its ends in our DFT code, with the learned potential PET-MAD choosing the steps (137 atoms): 3,131 s on 16 vCPUs (Intel Xeon).", "rev-vdW-DF2 single point on a slab in our DFT code, with a search for lower electronic states, 2 runs (128 atoms): 69 to 893 s each on 16 vCPUs (AMD EPYC).", "r²SCAN+rVV10 single point on a slab in our DFT code, with a search for lower electronic states, 2 runs (128 to 137 atoms): 574 to 648 s each on 16 vCPUs (Intel Xeon).", "optB88-vdW single point on a slab in our DFT code, with a search for lower electronic states, 2 runs (128 to 137 atoms): 133 to 141 s each on 16 vCPUs (AMD EPYC).", "RPBE single point on a slab in our DFT code, with a search for lower electronic states, 2 runs (128 to 137 atoms): 119 to 153 s each on 16 vCPUs (AMD EPYC, Intel Xeon).", "rev-vdW-DF2 force constants of an adsorbate by finite differences in our DFT code, 2 runs (137 atoms): 935 to 1,168 s each on 16 vCPUs (AMD EPYC)."]}